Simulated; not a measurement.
{"formula": "Na2Tl3GaBr6", "space_group": "C2/m", "property": "band gap", "method": {"name": "HSE06, without phonons or spin–orbit coupling, but for the values that name the coupling", "program": "dft", "known_error": "In our tests on 150 semiconductors to which it gave 1 to 4 eV, HSE06 missed the measured gap by 0.3 eV on average, and was up to about 1 eV too narrow in ionic ones."}, "notes": ["The change that spin–orbit coupling makes to the gap is from HSE06 made self-consistent with it.", "In our tests on five halides of Tl or Pb, HSE06's gap with the coupling was 0.4 to 1.0 eV narrower than the measured one.", "Coordinates of k are in the reciprocal axes of the conventional cell."], "structure": {"cell": {"a": 19.602, "b": 4.376, "c": 9.07, "beta": 105.43}, "sites": [["Na", "4i", 0.3302, 0, 0.1645], ["Tl", "2a", 0, 0, 0], ["Tl", "4i", 0.3363, 0, 0.6707], ["Ga", "2c", 0, 0, 0.5], ["Br", "4i", 0.1664, 0, 0.6061], ["Br", "4i", 0.174, 0, 0.064], ["Br", "4i", 0.4867, 0, 0.2563]], "relaxed_in": "r²SCAN+rVV10", "starting_structure": "a calculated one from the Alexandria database"}, "values": {"band_gap_eV": 2.65, "gap_type": "indirect", "valence_top_at": "zone-boundary point k = (1, 0, 0)", "conduction_bottom_at": "zone-boundary point k = (0.5, 0.5, 0)", "least_direct_gap_eV": 2.69, "least_direct_gap_at": "zone-boundary point k = (1, 0, 0)", "band_gap_with_spin_orbit_eV": 2.51, "least_direct_gap_with_spin_orbit_eV": 2.56}, "ground_state": {"method": "r²SCAN+rVV10", "program": "dft", "energy_above_hull_meV_per_atom": 65, "band_gap_eV": 2.23, "band_gap_with_spin_orbit_eV": 2.08, "magnetic_order": "none"}, "run_times": {"this_property": ["HSE06 single point with band energies, 2 runs (12 atoms): 15 s (15 k-points, bands at 2 k-points) and 19 s (36 k-points, bands at 3 k-points) on 16 vCPUs (Intel Xeon).", "HSE06+SOC single point with band energies (12 atoms, 15 k-points, bands at 2 k-points): 83 s on 16 vCPUs (Intel Xeon).", "Together these used 31 vCPU-minutes."]}}